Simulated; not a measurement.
{"formula": "CeCo9Ge4", "space_group": "I4/mcm", "property": "magnetic ground state among collinear orders", "method": {"name": "r²SCAN", "program": "dft", "known_error": "On compounds of Ce, Yb and the actinides in our tests, it told rightly whether a magnet has a net moment or is an antiferromagnet in 29 of 41, and gave moments to 30 of 43 that have no magnetic order. Its competing phases and elements may have used any of our builds. Put on one zero, their energies agreed within 0.13 meV per atom in nine of ten, but about one magnetic run in fifty ended in another state."}, "notes": ["The moments are spins alone, and a site's is that within a sphere whose radius is about 0.4 of its atom's shortest bond.", "A label such as Co1 counts that element's sites, in the structure's order.", "The polarisation is averaged over about 0.1 eV.", "Moments that are too large can reverse the polarisation's sign, as they do in iron.", "r²SCAN leaves the 4f electron of trivalent Ce at the Fermi level, which can make an insulator a metal. A partly filled 4f shell has several states in r²SCAN, and a calculation can end in one that is up to 0.1 eV per atom above the lowest. r²SCAN puts the magnetic metals Cr, Fe and Co too low in energy beside many of their compounds, so one that has been made can seem unstable, most of all where that element is among its competing phases.", "In our tests r²SCAN made most magnetic metals' net moments too large, a few by over half. A weak moment can be several times too large, and even a large one may not be real.", "The moment on Ce is the spin alone, without the orbital moment, which opposes the spin and is usually larger."], "caution": "Some of these results are doubtful; see the notes after them.", "values": {"magnetic_order": "ferromagnetic", "kind_of_order_is_decided_in_this_method": false, "net_moment_μB_per_formula_unit": 13.93, "magnetisation_T": 0.88, "site_moments_μB": {"Ce": 0.69, "Co1": 1.85, "Co2": 1.83, "Co3": 1.25}, "spin_polarisation_at_fermi_level_percent": 3, "list_of_orders": [{"order": "parallel spins", "energy_meV_per_magnetic_atom": -4.7}, {"order": "Ce opposed to Co (spins opposed in none of the Co2–Co2 pairs at 2.31 Å, none of the Co1–Co2 pairs at 2.43 Å, none of the Co1–Co3 pairs at 2.48 Å, none of the Co3–Co3 pairs at 2.58 Å and all of the Ce–Co3 pairs at 3.27 Å) (0.9 μB on Ce)", "energy_meV_per_magnetic_atom": -2.0}, {"order": "Ce opposed to Co (spins opposed in none of the Co2–Co2 pairs at 2.31 Å, none of the Co1–Co2 pairs at 2.43 Å, none of the Co1–Co3 pairs at 2.48 Å, none of the Co3–Co3 pairs at 2.58 Å and all of the Ce–Co3 pairs at 3.27 Å)", "energy_meV_per_magnetic_atom": -1.3}, {"order": "spins opposed in all of the Co2–Co2 pairs at 2.31 Å, none of the Co1–Co2 pairs at 2.43 Å, none of the Co1–Co3 pairs at 2.48 Å, all of the Co3–Co3 pairs at 2.58 Å and half of the Ce–Co3 pairs at 3.27 Å", "energy_meV_per_magnetic_atom": 128}]}, "structure": {"cell": {"a": 7.881, "c": 11.913}, "sites": [["Ce", "4a", 0, 0, 0.25], ["Co", "4d", 0, 0.5, 0], ["Co", "16k", 0.0623, 0.1978, 0], ["Co", "16l", 0.1188, 0.6188, 0.3243], ["Ge", "16l", 0.1756, 0.6756, 0.129]], "relaxed_in": "r²SCAN", "starting_structure": "a calculated one from the Materials Project"}, "ground_state": {"method": "r²SCAN", "program": "dft", "energy_above_hull_meV_per_atom": 31}, "notes_on_the_results": {"notes": ["By their coarse meshes of k-points, the list's energies can be several meV off.", "The magnetic order is undecided, since the lowest states are too close to rank with confidence. One of them has a net moment of 12.6 μB per formula unit, and the values are for another.", "This is the lowest state found from 81 collinear starts. The list's distances and energies, per Ce or Co atom, are from rougher runs with fewer k-points, on the structure relaxed from parallel spins. With the full k-points, and relaxed only where that promised a gain, the best other state lies 5.1 meV per Ce or Co atom higher. The list leaves out further states, from +0.1 up."]}}